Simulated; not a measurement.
{"material": "amorphous N₅₅Si₄₅ at 2.986 g/cm³", "family": "covalent amorphous films", "design": {"base": "Si", "second": "N", "second_percent": 55, "third": null, "third_percent": 0, "fourth": null, "fourth_percent": 0, "packing": 99}, "nominal_atomic_percent": {"N": 55.0, "Si": 45.0}, "method": "One cell of this glass, which learned potentials quenched from the melt and DFT then relaxed. One cell's values scatter about the glass's. Springs hindered gas molecules from forming while it was hot, and where there is Si they also hinder any O from bonding to C or H. The density is an input. So fast a quench leaves far more dangling bonds than a real film has, and the composition may really crystallise or unmix. VASP then calculated the cells in r²SCAN+rVV10 at one k-point, without spin. A cell counts as relaxed if no force is over 0.15 eV/Å. A learned potential proposes how the ions follow a strain or a field, and directions in which it slides are pinned. That can leave one cell's modulus a fifth too high. The moduli are Voigt's averages, an upper bound. Neighbours are counted within 0.4 Å of the sum of their covalent radii but not across four-membered rings, and their means are over the atoms other than hydrogen. The mean bond length averages each kind of bond's median, and leaves out bonds to hydrogen. The formation energy is from the elements' crystals and molecules, whose runs had their own cutoff and k-meshes, with no correction. The electrons' responses are plain r²SCAN's. The spectrum is of independent electrons on a finer mesh, with the empty bands raised by HSE06's shift. The index is at 633 nm, from ε∞ in a finite field, with that spectrum's dispersion. A defect's absorption can pull a cell's index below √ε∞.", "check_against_measurements": {"summary": "Against measurements on deposited films, at their measured densities, this method's mean error, and its root-mean-square error in a change, were: Young's modulus 15% high and 31% (9 cases, and 4 with no value); index 31% high and 76% (10 cases, and 7 with no value); dielectric constant κ 4% low and 23% (13 cases, and 1 with no value). Over amorphous materials of all sorts, they were 1% high and 2% for 50 bond lengths, and 1% high and 13% for 53 coordination numbers. The index did no better than predicting no change. No formation energy or thermal conductivity was compared.", "properties": {"Young's modulus": {"bar": "missed, with an error in a change of 31%, against a bar of 22% and 143% for predicting no change", "least_change_taken_as_resolved": "37%"}, "dielectric constant κ": {"bar": "missed, with an error in a change of 23%, against a bar of 15% and 40% for predicting no change", "least_change_taken_as_resolved": "27%"}, "mean bond length": {"bar": "missed, with an error in a change of 2.7% among films, against a bar of 2% and 22% for predicting no change", "least_change_taken_as_resolved": "4%"}, "mean coordination number": {"bar": "missed, with an error in a change of 13% (15% among films), against a bar of 10% and 69% for predicting no change", "least_change_taken_as_resolved": "17%"}}, "failed": {"refractive index": "an error in a change of 76%, against a bar of 3.5% and 18% for predicting no change"}}, "atoms_in_the_cell": {"N": 54, "Si": 44}, "density_g_per_cm3": 2.986, "youngs_modulus_gpa": 278.426, "mean_coordination": 3.469, "mean_bond_length_angstrom": 1.768, "formation_energy_ev_per_atom": -1.046, "pressure_gpa": -2.711, "static_dielectric_constant": 8.814, "refractive_index": 2.249, "bulk_modulus_gpa": 181.62, "shear_modulus_gpa": 111.863, "electronic_dielectric_constant": 4.555, "hse06_gap_between_levels_at_gamma_ev": 1.594, "failures": [], "structure_from_the_learned_potential": {"cubic_cell_side_angstrom": 10.347, "positions_angstrom": {"N": [[6.961, 8.065, 2.811], [1.904, 4.44, 3.838], [4.343, 4.131, 2.901], [9.6, 8.957, 3.023], [6.854, 3.222, 8.94], [2.177, 9.046, 7.168], [0.322, 0.419, 0.619], [8.451, 1.139, 7.146], [8.449, 3.614, 5.782], [3.356, 3.35, 5.758], [3.04, 5.64, 8.114], [5.563, 1.05, 10.256], [1.458, 8.152, 9.864], [0.812, 4.47, 6.794], [4.481, 9.285, 1.75], [5.68, 0.154, 3.942], [1.382, 2.795, 10.23], [5.433, 5.654, 9.239], [8.043, 5.481, 7.89], [0.489, 6.458, 1.656], [2.994, 1.468, 3.93], [5.289, 1.939, 7.365], [5.445, 4.721, 6.811], [5.455, 6.284, 1.473], [6.89, 5.167, 3.663], [3.24, 6.777, 3.031], [9.735, 3.694, 0.872], [8.238, 6.091, 1.408], [0.687, 2.183, 2.761], [9.519, 4.505, 3.407], [0.863, 7.247, 4.314], [1.825, 8.927, 2.081], [2.938, 0.233, 9.85], [9.951, 9.642, 8.476], [0.714, 5.468, 9.405], [9.517, 9.087, 5.753], [6.767, 2.46, 2.299], [0.241, 7.136, 7.38], [7.578, 8.501, 7.641], [3.027, 5.637, 0.526], [8.281, 1.196, 10.018], [0.555, 2.35, 5.278], [8.724, 8.759, 0.472], [3.442, 9.084, 4.496], [5.224, 8.564, 9.525], [4.788, 7.671, 6.861], [2.103, 1.756, 7.756], [9.53, 3.33, 8.368], [2.969, 6.489, 5.73], [9.011, 6.075, 5.631], [7.241, 0.026, 1.968], [3.975, 3.205, 9.487], [8.491, 1.043, 4.382], [5.914, 2.707, 4.685]], "Si": [[4.916, 0.336, 6.906], [6.991, 1.353, 0.917], [4.146, 0.331, 4.688], [4.214, 5.997, 6.874], [5.936, 9.446, 2.657], [8.265, 2.217, 8.612], [3.302, 8.502, 2.83], [6.531, 4.789, 8.217], [8.768, 9.742, 7.197], [2.859, 0.151, 7.788], [8.549, 7.067, 8.195], [1.631, 9.624, 0.494], [2.195, 6.124, 4.261], [1.258, 1.102, 4.009], [4.602, 9.926, 0.066], [6.865, 6.382, 2.429], [3.315, 8.183, 6.004], [2.623, 2.113, 9.385], [5.828, 7.019, 10.241], [9.685, 10.048, 4.326], [5.058, 3.155, 6.168], [0.377, 2.164, 1.112], [8.144, 7.198, 0.032], [0.903, 8.52, 8.237], [5.816, 8.721, 7.8], [0.553, 7.86, 2.717], [8.237, 8.992, 2.067], [9.593, 5.14, 1.81], [0.475, 3.528, 3.808], [1.355, 5.697, 7.806], [1.764, 2.994, 6.503], [0.125, 3.886, 9.683], [10.055, 7.385, 5.633], [5.99, 3.718, 3.259], [8.988, 2.005, 5.727], [8.358, 4.922, 4.592], [9.283, 4.541, 6.996], [3.968, 5.638, 1.989], [3.833, 4.972, 9.49], [9.358, 10.159, 10.042], [3.251, 3.306, 4.006], [5.4, 2.319, 9.042], [1.482, 6.476, 0.243], [6.841, 1.417, 3.766]]}}, "structure_relaxed_by_dft": {"cubic_cell_side_angstrom": 10.347, "positions_angstrom": {"N": [[6.953, 8.071, 2.836], [1.9, 4.425, 3.839], [4.335, 4.124, 2.896], [9.59, 8.941, 3.02], [6.859, 3.212, 8.97], [2.21, 9.152, 7.152], [0.325, 0.419, 0.62], [8.49, 1.14, 7.172], [8.457, 3.597, 5.771], [3.368, 3.311, 5.746], [3.101, 5.521, 8.083], [5.583, 1.023, 10.258], [1.481, 8.152, 9.851], [0.827, 4.428, 6.804], [4.47, 9.302, 1.784], [5.66, 0.179, 3.959], [1.36, 2.808, 10.233], [5.441, 5.637, 9.294], [8.0, 5.506, 7.89], [0.473, 6.462, 1.633], [2.957, 1.456, 3.91], [5.341, 1.945, 7.358], [5.463, 4.705, 6.831], [5.425, 6.284, 1.511], [6.901, 5.172, 3.667], [3.19, 6.772, 2.997], [9.728, 3.721, 0.849], [8.21, 6.129, 1.382], [0.649, 2.181, 2.747], [9.507, 4.509, 3.371], [0.838, 7.223, 4.328], [1.811, 8.924, 2.08], [2.936, 0.27, 9.866], [9.993, 9.637, 8.469], [0.728, 5.488, 9.359], [9.523, 9.069, 5.781], [6.77, 2.457, 2.299], [0.802, 7.111, 7.176], [7.392, 8.707, 7.727], [3.014, 5.62, 0.51], [8.306, 1.197, 10.03], [0.552, 2.331, 5.263], [8.712, 8.758, 0.458], [3.447, 9.066, 4.497], [5.139, 8.557, 9.573], [4.751, 7.668, 6.919], [2.086, 1.806, 7.779], [9.506, 3.372, 8.367], [3.096, 6.455, 5.647], [9.119, 5.978, 5.658], [7.24, 0.032, 1.995], [3.993, 3.171, 9.525], [8.488, 1.016, 4.406], [5.919, 2.714, 4.674]], "Si": [[4.858, 0.37, 6.907], [7.011, 1.35, 0.915], [4.105, 0.327, 4.678], [4.247, 5.976, 6.86], [5.931, 9.45, 2.689], [8.284, 2.222, 8.614], [3.282, 8.493, 2.834], [6.537, 4.79, 8.252], [8.746, 9.698, 7.23], [2.832, 0.234, 7.78], [8.431, 7.194, 8.063], [1.62, 9.614, 0.493], [2.183, 6.121, 4.262], [1.217, 1.103, 3.985], [4.583, 9.935, 0.104], [6.857, 6.394, 2.432], [3.304, 8.161, 6.02], [2.613, 2.128, 9.422], [5.794, 7.025, 10.287], [9.67, 10.009, 4.347], [5.076, 3.162, 6.164], [0.343, 2.174, 1.096], [8.074, 7.222, 10.308], [0.941, 8.481, 8.189], [5.691, 8.776, 7.858], [0.547, 7.833, 2.734], [8.23, 8.975, 2.054], [9.564, 5.163, 1.776], [0.46, 3.537, 3.794], [1.439, 5.665, 7.767], [1.759, 3.003, 6.5], [0.121, 3.921, 9.655], [10.089, 7.356, 5.8], [5.992, 3.727, 3.255], [8.993, 1.997, 5.749], [8.378, 4.9, 4.594], [9.259, 4.594, 6.986], [3.937, 5.629, 1.987], [3.85, 4.938, 9.496], [9.378, 10.14, 10.024], [3.245, 3.296, 4.0], [5.418, 2.305, 9.053], [1.471, 6.482, 0.216], [6.852, 1.409, 3.765]]}}, "run_times": ["melt and quenches on learned NEPs in LAMMPS, and an anneal on PET-MAD-S 1.6, 6 runs (98 to 102 atoms): 5,538 to 5,857 s each on 4 vCPUs (AMD EPYC).", "r²SCAN+rVV10 relaxation in VASP, 6 runs (98 to 102 atoms): 593 to 1,801 s each on 16 vCPUs (AMD EPYC, Intel Xeon).", "r²SCAN response to a field in VASP, 4 runs (98 to 102 atoms): 484 to 948 s each on 16 vCPUs (AMD EPYC, Intel Xeon).", "r²SCAN+rVV10 force constants in VASP, 4 runs (98 to 102 atoms): 417 to 760 s each on 16 vCPUs (AMD EPYC, Intel Xeon).", "r²SCAN+rVV10 elastic constants in VASP, 6 runs (98 to 102 atoms): 549 to 1,210 s each on 16 vCPUs (AMD EPYC, Intel Xeon).", "HSE06 levels in VASP, 4 runs (98 to 102 atoms): 68 to 138 s each on 16 vCPUs (AMD EPYC, Intel Xeon).", "r²SCAN optical spectrum in VASP, 4 runs (98 to 102 atoms): 280 to 615 s each on 16 vCPUs (AMD EPYC, Intel Xeon)."]}